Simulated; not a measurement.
{"formula": "CaCm2Te4", "space_group": "P2/m", "property": "relaxed structure and formation energy", "method": {"name": "r²SCAN+rVV10", "program": "dft", "known_error": "On compounds of Pa to Cm in our tests, with or without rVV10, it missed over 50 measured formation enthalpies by 0.07 to 0.08 eV per atom and 147 volumes by 2.2% on average."}, "notes": ["DFT took every step of the relaxation. No distortion of lower symmetry was looked for, except any that an order of spins or orbitals brings, so the crystal may be unstable against one.", "The values with spin–orbit coupling rest on a further run, with no atom moved and the spins started along c. All the others leave it out. With Pa to Cm we haven't tested the coupling's effect on the formation energy against measurement, and it can differ much between functionals and between programs.", "The hull is built from a list of measured and predicted phases of these elements, in the same method. Most of those were relaxed by a learned potential and then loosely by DFT, which in a few left the potential's cell as it was.", "In our tests the cohesive energies of Th to Cm missed by up to 1 eV per atom.", "The density takes Cm's mass number as 247.", "A label such as Cm1 counts that element's sites, in the structure's order.", "Nearly all the compounds of Cm from which the hull is built are copies of like elements' compounds, so a missing competing phase is likelier than usual.", "Curium has no stable isotope, so this crystal is radioactive.", "Its gap is called direct or indirect in the zone of the magnetic cell, which is twice as large as the crystal's primitive cell and folds its bands.", "Without spin–orbit coupling, a narrow gap in r²SCAN+rVV10 of a compound of Sb, Te, Hg or Tl can be too wide as well as too narrow.", "With spin–orbit coupling a gap in r²SCAN+rVV10 is usually too narrow, so it needn't be nearer the real one than the gap without.", "r²SCAN+rVV10 can choose the wrong magnetic order, or give one to a crystal that really has none."], "values": {"formation_energy_eV_per_atom": -1.628, "energy_above_hull_meV_per_atom": 39, "cohesive_energy_eV_per_atom": 4.56, "band_gap_eV": 1.03, "gap_is_direct": true, "least_direct_gap_eV": 1.03, "density_g_per_cm3": 7.02, "volume_Å3_per_atom": 35.32, "magnetic_order": "antiferromagnetic", "kind_of_order_is_decided_in_this_method": true, "net_moment_μB_per_formula_unit": 0.0, "formation_energy_with_spin_orbit_eV_per_atom": -1.606, "band_gap_with_spin_orbit_eV": 0.72, "dimensions_of_bonding": 3, "is_polar": false, "nearest_neighbours_Å": {"Cm–Te": 3.08, "Ca–Te": 3.12}, "neighbours": {"Ca": "6 Te (2 at 3.12 and 4 at 3.18 Å) [CaTe₆ octahedron]", "Cm1": "6 Te (4 at 3.13 and 2 at 3.16 Å) [CmTe₆ octahedron]", "Cm2": "6 Te (2 at 3.08 and 4 at 3.14 Å) [CmTe₆ octahedron]", "Te1": "3 Cm (1 at 3.08 and 2 at 3.13 Å) and 1 Ca at 3.12 Å", "Te2": "3 Cm (2 at 3.14 and 1 at 3.16 Å) and 2 Ca at 3.18 Å"}, "lowest_mixture_of_other_formulas": [{"formula": "Cm2Te3", "space_group": "Pnma", "share_of_atoms": 0.714, "formation_energy_eV_per_atom": -1.562, "structure_is_by_analogy": true}, {"formula": "CaTe", "space_group": "Fm-3m", "share_of_atoms": 0.286, "formation_energy_eV_per_atom": -1.927, "structure_is_from": "the Materials Project"}], "energy_above_that_mixture_meV_per_atom": 39}, "structure": {"cell": {"a": 7.623, "b": 4.453, "c": 7.674, "beta": 108.37}, "sites": [["Ca", "1a", 0, 0, 0], ["Cm", "1f", 0, 0.5, 0.5], ["Cm", "1g", 0.5, 0, 0.5], ["Te", "2m", 0.2475, 0, 0.7439], ["Te", "2n", 0.2581, 0.5, 0.2486]], "relaxed_in": "r²SCAN+rVV10", "before_relaxation": {"source": "a calculated one, made by putting other elements into a structure from the Materials Project or the Crystallography Open Database, with its cell estimated from like compounds, by learned potentials and a fit to DFT's volumes", "space_group": "P2/m", "cell": {"a": 7.689, "b": 4.471, "c": 7.75, "beta": 108.22}, "sites": [["Ca", "1a", 0, 0, 0], ["Cm", "1f", 0, 0.5, 0.5], ["Cm", "1g", 0.5, 0, 0.5], ["Te", "2m", 0.2467, 0, 0.7422], ["Te", "2n", 0.2586, 0.5, 0.25]]}}, "notes_on_the_results": {"notes": ["Through its 6 Te, Ca shares edges with 2 Ca and 6 Cm, and corners with 6 Cm. Through its 6 Te, Cm1 shares edges with 4 Ca and 6 Cm. Through its 6 Te, Cm2 shares edges with 2 Ca and 6 Cm, and corners with 6 Ca.", "The formation energy is relative to fcc Ca, antiferromagnetic distorted double hcp Cm and trigonal Te.", "Another structure of this formula, one built by analogy in space group I-42d, lies 1 meV per atom below the crystal, which counts as a tie, and its volume is about 14% smaller.", "The relaxed crystal is itself among the listed phases, one built by analogy with a form of CaY₂Te₄."]}, "run_times": {"relaxation_and_ground_state": ["r²SCAN+rVV10 single point, 11 runs (spin-polarised): from 47 s (7 atoms, 54 k-points, light settings) to 2.9 min (14 atoms, 24 k-points, light settings) on 4 vCPUs (Intel Xeon), summing to 14 min.", "r²SCAN+rVV10 single point, 7 runs (spin-polarised): from 43 s (14 atoms, 30 k-points, light settings) to 86 s (28 atoms, 16 k-points, light settings) on 16 vCPUs (Intel Xeon), summing to 7.5 min.", "r²SCAN+rVV10 relaxation, 5 runs (spin-polarised): from 86 s (7 atoms, 144 k-points, 3 steps) to 11 min (14 atoms, 105 k-points, 4 steps) on 16 vCPUs (Intel Xeon), summing to 18 min.", "r²SCAN+rVV10 single point with band energies, 3 runs (14 atoms, spin-polarised): from 2.0 min (105 k-points, bands at 21 k-points) to 6.3 min (105 k-points, bands at 64 k-points) on 16 vCPUs, summing to 10 min.", "r²SCAN+rVV10+SOC single point with band energies, 2 runs (14 atoms, 16 k-points): 5.0 min (bands at 10 k-points) and 22 min (with a search for the band edges over many further k-points) on 16 vCPUs (Intel Xeon).", "Together these used 18 vCPU-hours."]}}